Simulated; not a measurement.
{"formula": "Hf4NbRh3", "space_group": "Pmmm", "property": "electric field gradients and quadrupole couplings", "method": {"name": "r²SCAN", "program": "dft", "known_error": "In our tests on 74 crystals, 83 quadrupole couplings of various elements lay typically 10% from the measured ones, and within 25% four times in five, though small ones can be far off."}, "notes": ["The gradients are for atoms at rest. Vzz is the tensor's principal value of largest size. A coupling is the size of eQVzz/h, for the isotope's tabulated quadrupole moment Q (Stone, IAEA, INDC(NDS)-0833, 2021). A site's number counts its element's sites in the structure's order.", "Spin–orbit coupling is left out, which can move the gradients at and beside Hf. In our tests it moved some heavy elements' by next to nothing, and Bi's in Bi₂Se₃ by over half."], "values": {"sites": {"Hf1": {"Vzz_1e21_V_per_m2": 3.0, "asymmetry": 0.1, "isotope": "177Hf", "quadrupole_coupling_size_MHz": 245, "highest_NQR_line_MHz": 52.4}, "Hf2": {"Vzz_1e21_V_per_m2": -6.23, "asymmetry": 0.36, "isotope": "177Hf", "quadrupole_coupling_size_MHz": 508, "highest_NQR_line_MHz": 107}, "Hf3": {"Vzz_1e21_V_per_m2": 3.72, "asymmetry": 0.6, "isotope": "177Hf", "quadrupole_coupling_size_MHz": 303, "highest_NQR_line_MHz": 62.5}, "Nb": {"Vzz_1e21_V_per_m2": -8.44, "asymmetry": 0.29, "Vzz_axis": "along a", "isotope": "93Nb", "quadrupole_coupling_size_MHz": 65.3, "highest_NQR_line_MHz": 10.8}, "Rh1": {"Vzz_1e21_V_per_m2": -1.51, "asymmetry": 0.67}, "Rh2": {"Vzz_1e21_V_per_m2": 4.97, "asymmetry": 0.13}}}, "structure": {"cell": {"a": 3.338, "b": 4.57, "c": 9.283}, "sites": [["Hf", "1a", 0, 0, 0], ["Hf", "1c", 0, 0, 0.5], ["Hf", "2r", 0, 0.5, 0.2559], ["Nb", "1f", 0.5, 0.5, 0], ["Rh", "1h", 0.5, 0.5, 0.5], ["Rh", "2s", 0.5, 0, 0.2622]], "relaxed_in": "r²SCAN", "starting_structure": "a calculated one from the Alexandria database"}, "ground_state": {"method": "r²SCAN", "program": "dft", "energy_above_hull_meV_per_atom": 41, "magnetic_order": "none"}, "notes_on_the_results": {"notes": ["By Löwdin's projections, Nb's d orbitals hold 4.68 electrons, and dxy + dx²−y² − (dxz + dyz)/2 − dz² is +0.07, with z along the axis of Vzz. These counts move charge from anions to cations, so they compare only between sites with like neighbours, and to about 0.03 electron. A positive imbalance makes Vzz more positive, but uneven p orbitals, which aren't counted, often outweigh it.", "At Hf1, Hf2, Hf3, Rh1 and Rh2, a coarser mesh of k-points may change the gradient by up to a quarter, or by 0.04 × 10²¹ V/m² where it is small."]}, "run_times": {"this_property": ["r²SCAN single point with electric field gradients, 2 runs (8 atoms): 18 s (1,260 k-points) and 25 s (2,808 k-points) on 16 vCPUs (AMD EPYC).", "r²SCAN single point (8 atoms, 616 k-points): 54 s on 4 vCPUs (AMD EPYC).", "Together these used 15 vCPU-minutes."]}}